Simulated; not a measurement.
{"formula": "V3O4F2", "space_group": "C2/m", "property": "Bader charges", "method": {"name": "r²SCAN+U (U = 1 eV on V), with Bader's analysis of the density", "program": "our DFT code", "known_error": "In our tests on over 100 crystals, our DFT code's and VASP's mean charges of an element differed by 0.01 e in the median, and by about 0.3 e at most, in perchlorates, where our DFT code's match a calculation with all the electrons."}, "notes": ["Sites are numbered by element in the order of the structure's list, and are given only where an element's atoms differ by 0.05 e or more.", "A Bader charge is not an oxidation state: in a salt it's usually smaller, and in an alloy it also counts how the atoms share the space.", "Our own script averages the atoms' charges, and gives any maximum of the density on a bond between two like atoms of a non-metal or metalloid to those atoms.", "The remaining notes are on the crystal's structure and ground state.", "In our tests on oxides, the gap in r²SCAN with a U missed measured ones by 0.5 eV on average, and was about as often too wide as too narrow.", "r²SCAN+U can choose the wrong magnetic order, or give one to a crystal that really has none."], "caution": "The crystal's structure or ground state is in some doubt; see the notes after the results.", "values": {"mean_charges_e": {"V": 2.08, "O": -1.17, "F": -0.77}, "charges_of_unlike_sites_e": {"V1": 2.02, "V2": 2.05, "V3": 2.01, "V4": 2.2, "O1": -1.17, "O2": -1.13, "O3": -1.2}, "mean_basin_volumes_Å3": {"V": 7.7, "O": 12.5, "F": 11.7}}, "structure": {"cell": {"a": 6.848, "b": 6.323, "c": 8.885, "beta": 90.25}, "sites": [["V", "2a", 0, 0, 0], ["V", "2d", 0, 0.5, 0.5], ["V", "4i", 0.0001, 0, 0.3251], ["V", "4i", 0.452, 0, 0.1653], ["O", "4g", 0, 0.3072, 0], ["O", "4i", 0.1981, 0, 0.165], ["O", "8j", 0.0039, 0.3021, 0.6693], ["F", "4i", 0.1952, 0, 0.4994], ["F", "4i", 0.2041, 0, 0.8358]], "relaxed_in": "r²SCAN+U (U = 1 eV on V)", "starting_structure": "a calculated one from the Materials Project"}, "ground_state": {"method": "r²SCAN+U", "program": "our DFT code", "energy_above_hull_meV_per_atom": 26, "magnetic_order": "ferrimagnetic", "kind_of_order_is_decided_in_this_method": false}, "notes_on_the_results": {"notes": ["The remaining notes are on the crystal's structure and ground state.", "Another structure of this formula, one from the Materials Project in space group Pmn2_1, lies 25 meV per atom below the crystal.", "The magnetic order is undecided, since the lowest states are too close to rank with confidence.", "The gap depends on the order: in r²SCAN+U and on the same k-points, another state, with a net moment of 5.0 μB per formula unit, has a gap that is 0.06 eV narrower."]}, "run_times": {"this_property": ["Our DFT code, r²SCAN+U single point with Bader charges (18 atoms, 192 k-points, spin-polarised): 42 s on 16 vCPUs (Intel Xeon)."]}}